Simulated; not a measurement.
{"formula": "Pb2(BO3)Br", "space_group": "P321", "property": "point defect", "of": {"defect": "Be on B's site"}, "method": {"name": "HSE06 supercell at one k-point, with the atoms held where r²SCAN left them after a search in PBEsol, and corrected for its size", "program": "VASP 6.6.1, with our DFT code for the band gap and the permittivities, and pydefect 0.10.1 for the correction", "known_error": "Only two deep acceptors' levels were checked, which were 0.06 and 0.13 eV deeper than measured; it binds localised holes less deeply than our study in r²SCAN, by up to 2 eV in the widest gaps."}, "notes": ["Charges from +1 to −1 were calculated, in a supercell of 56 atoms whose images lie 10.0 Å apart. There, at one mean-value k-point, away from Γ, VASP relaxed nine defect structures with PBEsol, and then, with r²SCAN, the best at each charge that the defect held. A relaxation stops, often at its first step in the second functional, once it is predicted to gain under 4 meV more in the first or 8 meV in the second, and that gain is counted. One that runs out of steps may have up to 50 meV left. The size correction (after Kumagai and Oba) uses a static permittivity of 10.9 to 14.5 by axis.", "Only the nearest neighbours are listed, so longer bonds may be left out.", "In such a compound of Pb, HSE06's gap may be too wide as well as too narrow, and the levels' depths err with it.", "The remaining notes are on the crystal's structure and ground state.", "The gap in r²SCAN is typically 20 to 30% too narrow, by our tests.", "With spin–orbit coupling a gap in r²SCAN is usually too narrow, so it needn't be nearer the real one than the gap without."], "caution": "Some of these results are doubtful; see the notes after them.", "values": {"host_band_gap_eV": 4.29, "stable_charges": [0, -1], "further_charges_may_be_stable": true, "transition_levels": [{"charges": "0/-1", "above_valence_band_eV": null, "below_conduction_band_eV": null}]}, "structure": {"cell": {"a": 4.99, "c": 6.79}, "sites": [["Pb", "2d", "1/3", "2/3", 0.21], ["B", "1a", 0, 0, 0], ["O", "3e", 0.7238, 0, 0], ["Br", "1b", 0, 0, 0.5]], "relaxed_in": "r²SCAN", "starting_structure": "a calculated one from the Open Quantum Materials Database"}, "ground_state": {"method": "r²SCAN", "program": "our DFT code", "energy_above_hull_meV_per_atom": 0, "magnetic_order": "none"}, "notes_on_the_results": {"notes": ["VASP then ran HSE06 on two of the defect's structures and on the perfect cell, with the atoms held. Those are the states that were stable in r²SCAN or might become so, and the hybrid hasn't tested any other charge. The valence-band top is the perfect cell's highest level, moved by r²SCAN's step from its k-point to the true top, and the gap of 4.3 eV is HSE06's by our DFT code. These values leave out spin–orbit coupling, which narrows the ground state's gap by 0.37 eV.", "As the Fermi level rises through the gap, the defect's charge goes from 0 to −1. (0/−1) isn't settled: at a charge of 0, the study in r²SCAN, with self-interaction taken out, traps its hole, and the hybrid binds it less than that study does, and by under 0.6 eV if at all, on a structure from that study. It isn't known whether the defect can turn positive.", "Counting from the valence-band top, the study from r²SCAN's energies, in the same gap, has (0/−1) at 0.81 eV. That study's energy at a charge of 0 isn't plain r²SCAN's, whose self-interaction tends to spread a carrier. The trapped hole's energy is taken from its orbital, as calculated in the same structure without that carrier.", "At a charge of −1, it has 3 O at 1.53 Å, where B had 3 O at 1.38 Å.", "With self-interaction taken out, the study in r²SCAN traps a hole 0.81 eV from the valence-band top, at a charge of 0. Methods can differ by half an eV or more on such a carrier, even on one structure.", "These further numbers aren't settled. A state at a charge of 0 isn't counted, since a carrier is bound less than in r²SCAN with its self-interaction taken out. If it is counted, then by HSE06's own states, at 0 and −1, (0/−1) lies 0.49 eV above the valence-band top.", "No starting structure put a second hole into the first one's distortion, so a state with two may lie lower than any here, which would deepen its level or add one."]}, "run_times": {"this_property": ["Our DFT code, r²SCAN single point, 2 runs (7 atoms): 6 s (100 k-points) and 17 s (288 k-points) on 4 vCPUs.", "Our DFT code, HSE06 single point with band energies (7 atoms, 36 k-points, bands at 1 k-point): 14 s on 16 vCPUs (AMD EPYC).", "Our DFT code, r²SCAN single point with band energies (7 atoms, 144 k-points, bands at 4 k-points): 11 s on 4 vCPUs (Intel Xeon).", "Our DFT code, r²SCAN DFPT Γ-point phonons, permittivity and Born charges with their ground state (7 atoms, 100 k-points, further k-points of its own for the field's response): 33 s on 16 vCPUs (Intel Xeon).", "pydefect, finite-size charge corrections, 16 runs: 2 to 7 s each on 4 vCPUs (AMD EPYC), summing to 60 s.", "Its runs, timed or not, include those on the perfect crystal, and the semilocal search for the defect's structures."]}}